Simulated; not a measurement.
{"formula": "Sr3(PO4)2", "space_group": "R-3m", "property": "relaxed structure and ground state", "method": {"name": "AM05", "program": "VASP 6.6.1", "in_general": "The crystal is relaxed with density functional theory in VASP, a plane-wave PAW code, using AM05, a GGA functional, with spin. DFT starts from a learned potential's guess (PET-MAD or PET-OMat) where that lies near the starting structure, and from the starting structure too where the guess goes far. A few collinear magnetic orders are tried wherever a moment survives, and the relaxation keeps the starting symmetry unless such an order lowers it. All this is at 0 K, for perfectly ordered crystals, without zero-point energy, spin–orbit coupling, a Hubbard U or long-range dispersion forces. VASP gives the energies, forces and stresses, and our own optimiser moves the atoms and the cell, with the stress corrected for the finite cutoff."}, "values": {"volume_Å3_per_atom": 12.8, "density_g_per_cm3": 4.52, "band_gap_eV": 5.62, "least_direct_gap_eV": 5.81, "magnetic_order": "none"}, "structure": {"cell": {"a": 5.395, "c": 19.805}, "sites": [["Sr", "3a", 0, 0, 0], ["Sr", "6c", 0, 0, 0.207], ["P", "6c", 0, 0, 0.4066], ["O", "6c", 0, 0, 0.329], ["O", "18h", 0.1566, 0.8434, 0.5668]], "relaxed_in": "AM05", "starting_structure": "a measured one from the Crystallography Open Database", "before_relaxation": {"space_group": "R-3m", "cell": {"a": 5.388, "c": 19.786}, "sites": [["Sr", "3a", 0, 0, 0], ["Sr", "6c", 0, 0, 0.2067], ["P", "6c", 0, 0, 0.4065], ["O", "6c", 0, 0, 0.3284], ["O", "18h", 0.1562, 0.8438, 0.5669]]}}, "measured": ["Measured at 300 K: a = 5.388 Å and c = 19.786 Å (Ji et al., The Journal of Physical Chemistry C, 2015; COD 1529463). The relaxed volume is 0.4% larger. In the measured cell, the relaxed fractional coordinates put every atom within 0.02 Å of its measured place."], "notes_on_the_results": {"notes": ["Relaxed Sr₃(PO₄)₂: space group R-3m, 13 atoms in the primitive cell, 12.80 Å³ per atom, 4.52 g/cm³", "Neighbours: Sr1 has 12 O (6 at 2.58 and 6 at 3.12 Å). Sr2 has 10 O (1 at 2.42, 3 at 2.69 and 6 at 2.75 Å). P has 4 O (1 at 1.54 and 3 at 1.56 Å). O1 has 1 P at 1.54 Å and 4 Sr (1 at 2.42 and 3 at 3.12 Å). O2 has 1 P at 1.56 Å and 4 Sr (1 at 2.58, 1 at 2.69 and 2 at 2.75 Å). The shortest Sr–P distance is 3.29 Å and Sr–Sr 3.50 Å.", "Elemental O couldn't be calculated in AM05, so there is no formation energy.", "Magnetism: no moments survive from a start with parallel spins.", "Band gap (AM05): 5.62 eV, indirect, from the zone-boundary point k = (0, 0, 1.5) to Γ. The least direct gap is 5.81 eV, at Γ. Here k is in the reciprocal axes of the conventional cell."]}, "run_times": {"this_calculation": ["VASP, AM05 single point, 2 runs (13 atoms): 27 s (36 k-points, spin-polarised, light settings) and 48 s (196 k-points) on 16 vCPUs (Intel Xeon).", "The learned potential PET-OMat, finite-difference Hessian to precondition DFT's relaxation (13 atoms): 10 s on 4 vCPUs (Intel Xeon).", "VASP, AM05 relaxation (13 atoms, 36 k-points, 3 steps): 53 s on 16 vCPUs (AMD EPYC).", "VASP, AM05 single point with band energies, 2 runs (13 atoms, 108 k-points): 40 s (bands at 18 k-points) and 64 s (bands at 68 k-points) on 16 vCPUs (AMD EPYC).", "Together these used 63 vCPU-minutes."]}}